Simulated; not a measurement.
{"formula": "AuIn", "space_group": "Cmcm", "property": "relaxed structure and formation energy", "method": {"name": "r²SCAN", "program": "dft", "known_error": "On alloys and other crystals with few anions or none in our tests, it missed measured formation enthalpies by 0.05 eV per atom and volumes by 1.5% on average. Its competing phases and elements may have used one too. Put on one zero, their energies agreed within 0.13 meV per atom in nine of ten, but about one magnetic run in fifty ended in another state."}, "notes": ["The values with spin–orbit coupling rest on a further run, with no atom moved. All the others leave it out.", "The hull is built from a list of measured and predicted phases of these elements, in the same method. Most of those were relaxed by a learned potential and then loosely by DFT, which in a few left the potential's cell as it was.", "In our tests the cohesive energies of 22 transition metals missed by 0.4 eV per atom on average, and a compound carries its elements' errors in proportion.", "The states at the Fermi level are averaged over about 0.1 eV.", "The formation energy is relative to fcc Au and tetragonal In."], "values": {"formation_energy_eV_per_atom": -0.272, "energy_above_hull_meV_per_atom": 8, "cohesive_energy_eV_per_atom": 3.18, "band_gap_eV": 0.0, "states_at_fermi_level_per_eV_per_atom": 0.28, "unenhanced_sommerfeld_coefficient_mJ_per_K2_per_mol_of_atoms": 0.66, "density_g_per_cm3": 12.31, "volume_Å3_per_atom": 21.03, "magnetic_order": "none", "formation_energy_with_spin_orbit_eV_per_atom": -0.276, "band_gap_with_spin_orbit_eV": 0.0, "states_at_fermi_level_with_spin_orbit_per_eV_per_atom": 0.28, "dimensions_of_bonding": 3, "is_polar": false, "nearest_neighbours_Å": {"Au–In": 2.8}, "neighbours": {"Au": "7 In (1 at 2.80, 4 at 2.89 and 2 at 3.13 Å) and 2 Au at 2.90 Å", "In": "7 Au (1 at 2.80, 4 at 2.89 and 2 at 3.13 Å)"}, "shortest_distances_of_other_pairs_Å": {"In–In": 3.58}, "lowest_mixture_of_other_formulas": [{"formula": "Au3In4", "space_group": "C2/m", "share_of_atoms": 0.583, "formation_energy_eV_per_atom": -0.29, "structure_is_from": "Alexandria"}, {"formula": "Au3In2", "space_group": "P-3m1", "share_of_atoms": 0.417, "formation_energy_eV_per_atom": -0.217, "structure_is_from": "the Materials Project"}], "energy_above_that_mixture_meV_per_atom": -12}, "measured": ["Measured on AuIn (phase not stated): band gap 0 eV (a metal, no gap).", "Measured on AuIn (phase not stated): formation enthalpy -10.8 kcal/mol (298.15 K).", "Measured on AuIn (phase not stated): formation enthalpy -10.8 kcal/mol, or -0.234 eV/atom (298.15 K)."], "structure": {"cell": {"a": 3.661, "b": 10.693, "c": 4.298}, "sites": [["Au", "4c", 0, 0.0908, 0.25], ["In", "4c", 0, 0.3531, 0.25]], "relaxed_in": "r²SCAN", "before_relaxation": {"source": "a calculated one from the Alexandria database", "space_group": "P2_1/m", "cell": {"a": 3.88, "b": 4.155, "c": 5.684, "beta": 105.37}, "sites": [["Au", "2e", 0.1316, 0.25, 0.1839], ["In", "2e", 0.3345, 0.25, 0.7035]]}}, "notes_on_the_results": {"notes": ["DFT reaches this structure both by itself and after a learned potential has taken the relaxation's first steps. No distortion of lower symmetry was looked for, except any that an order of spins or orbitals brings, so the crystal may be unstable against one.", "The crystal's relaxation began in space group P2_1/m with 4 atoms in the primitive cell, and ended within 0.03 Å of the higher symmetry of space group Cmcm.", "The crystal lies 8 meV per atom above another structure of this formula, one from our own calculations in space group Cmcm too but with its atoms arranged differently. That structure has a formation energy of −0.280 eV per atom and 22.4 Å³ per atom, and is listed with 4 atoms in its primitive cell. On its own mesh of k-points, that structure's gap is zero in r²SCAN.", "The relaxed crystal is itself among the listed phases, one from OQMD.", "No lower state came from starting with parallel spins."]}, "run_times": {"relaxation_and_ground_state": ["The learned potential PET-MAD, first guess at the structure, which DFT may not use (4 atoms): 13 s on 4 vCPUs (AMD EPYC).", "r²SCAN single point, 5 runs (4 atoms): from 6 s (120 k-points, spin-polarised) to 10 s (400 k-points, spin-polarised, light settings) on 4 vCPUs, summing to 39 s.", "r²SCAN relaxation, 4 runs (4 atoms): from 11 s (420 k-points, 2 steps) to 31 s (420 k-points, 10 steps) on 4 vCPUs, summing to 75 s.", "r²SCAN relaxation (4 atoms, 2,400 k-points, 8 steps): 37 s on 16 vCPUs (Intel Xeon).", "r²SCAN single point with band energies (4 atoms, 528 k-points, bands at 685 k-points): 8 s on 16 vCPUs (AMD EPYC).", "r²SCAN single point with density of states (4 atoms, 1,728 k-points): 10 s on 16 vCPUs (AMD EPYC).", "r²SCAN+SOC single point with density of states (4 atoms, 1,728 k-points): 30 s on 16 vCPUs (AMD EPYC).", "Together these used 31 vCPU-minutes."]}}